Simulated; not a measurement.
{"formula": "Sc2MgZr5", "space_group": "Amm2", "property": "magnetic moments under pressure", "method": {"name": "r²SCAN, from cells of slightly less and more volume with the shape and atoms relaxed, at 0 K", "program": "dft", "known_error": "In our tests of r²SCAN on three strongly magnetic metals, the net moment's fall with pressure was within 12% of the measured one in two of them, but three times too small in YFe₂, and in 29 crystals whose d ln m/d ln V was 1 or more, another meta-GGA found no magnetic order in half, and typically differed by a factor of two in the rest."}, "caution": "The crystal's structure or ground state is in some doubt; see the notes after the results.", "values": {"log_moment_slope_with_log_volume": 4.19, "hydrostatic_bulk_modulus_GPa": 75.8}, "structure": {"cell": {"a": 5.137, "b": 6.471, "c": 11.29}, "sites": [["Sc", "2a", 0, 0, 0], ["Sc", "2b", 0.5, 0, 0.3347], ["Mg", "2a", 0, 0, 0.4995], ["Zr", "2b", 0.5, 0, 0.8339], ["Zr", "4d", 0, 0.2434, 0.7529], ["Zr", "4e", 0.5, 0.2495, 0.0869]], "relaxed_in": "r²SCAN", "starting_structure": "a calculated one from the Open Quantum Materials Database"}, "ground_state": {"method": "r²SCAN", "program": "dft", "energy_above_hull_meV_per_atom": 83, "magnetic_order": "ferromagnetic", "kind_of_order_is_decided_in_this_method": false}, "notes_on_the_results": {"notes": ["With 2% less and more volume (steps of 0.02 in ln V), and the shape and atoms relaxed, in the same magnetic order, the pressure changes by +1.57 and −1.46 GPa, which is a bulk modulus of 75.8 GPa. Each 1% of volume changes a by 0.35%, b by 0.32% and c by 0.33%.", "The integral of the spin density's size, which is 0.16 μB per atom, changes by −7.43% when squeezed and by +9.34% when stretched, so d ln m/d ln V is 4.19. The net moment changes by −0.064 and +0.078 μB per formula unit.", "The remaining notes are on the crystal's structure and ground state.", "The magnetic order is undecided, since the lowest states are too close to rank with confidence. DFT often gives a metal weak moments that the real one lacks, so this one's may not be real."]}, "run_times": {"this_property": ["r²SCAN relaxation in a fixed cell, 6 runs (8 atoms, 504 k-points, spin-polarised): from 51 s (1 step) to 1.8 min (3 steps) on 16 vCPUs, summing to 7.1 min."]}}